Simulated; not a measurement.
{"formula": "Rh2TaAl", "space_group": "P4/mmm", "property": "relaxed structure and formation energy", "method": {"name": "r²SCAN", "program": "dft", "known_error": "On alloys and other crystals with few anions or none in our tests, it missed measured formation enthalpies by 0.05 eV per atom and volumes by 1.5% on average. Its competing phases and elements may have used any of our builds. Put on one zero, their energies agreed within 0.13 meV per atom in nine of ten, but about one magnetic run in fifty ended in another state."}, "notes": ["A learned potential took the relaxation's first steps, and DFT finished it. No distortion of lower symmetry was looked for, except any that an order of spins or orbitals brings, so the crystal may be unstable against one.", "The values with spin–orbit coupling rest on a further run, with no atom moved. All the others leave it out.", "The hull is built from a list of measured and predicted phases of these elements, in the same method. Most of those were relaxed by a learned potential and then loosely by DFT, which in a few left the potential's cell as it was.", "In our tests the cohesive energies of 22 transition metals missed by 0.4 eV per atom on average, and a compound carries its elements' errors in proportion.", "The states at the Fermi level are averaged over about 0.1 eV.", "The formation energy is relative to fcc Rh, bcc Ta and fcc Al."], "structure": {"cell": {"a": 2.886, "c": 6.919}, "sites": [["Rh", "2g", 0, 0, 0.2741], ["Ta", "1c", 0.5, 0.5, 0], ["Al", "1d", 0.5, 0.5, 0.5]], "relaxed_in": "r²SCAN", "before_relaxation": {"source": "a calculated one from the Alexandria database", "space_group": "P4/mmm", "cell": {"a": 2.906, "c": 6.983}, "sites": [["Rh", "2g", 0, 0, 0.2749], ["Ta", "1c", 0.5, 0.5, 0], ["Al", "1d", 0.5, 0.5, 0.5]]}}, "values": {"formation_energy_eV_per_atom": -0.863, "energy_above_hull_meV_per_atom": 0, "cohesive_energy_eV_per_atom": 6.47, "band_gap_eV": 0.0, "states_at_fermi_level_per_eV_per_atom": 0.46, "unenhanced_sommerfeld_coefficient_mJ_per_K2_per_mol_of_atoms": 1.08, "density_g_per_cm3": 11.93, "volume_Å3_per_atom": 14.4, "magnetic_order": "none", "formation_energy_with_spin_orbit_eV_per_atom": -0.861, "band_gap_with_spin_orbit_eV": 0.0, "states_at_fermi_level_with_spin_orbit_per_eV_per_atom": 0.46, "dimensions_of_bonding": 3, "is_polar": false, "nearest_neighbours_Å": {"Rh–Al": 2.57, "Rh–Ta": 2.79}, "neighbours": {"Rh": "4 Al at 2.57 Å, 4 Ta at 2.79 Å and 5 Rh (4 at 2.89 and 1 at 3.13 Å)", "Ta": "8 Rh at 2.79 Å and 4 Ta at 2.89 Å [cuboctahedron]", "Al": "8 Rh at 2.57 Å and 4 Al at 2.89 Å [distorted cuboctahedron]"}, "shortest_distances_of_other_pairs_Å": {"Ta–Al": 3.46}, "lowest_mixture_of_other_formulas": [{"formula": "TaRh3Al2", "space_group": "P4/mmm", "share_of_atoms": 0.75, "formation_energy_eV_per_atom": -0.972, "structure_is_from": "OQMD"}, {"formula": "TaRh2", "space_group": "I4_1/amd", "share_of_atoms": 0.15, "formation_energy_eV_per_atom": -0.633, "structure_is_from": "our own calculations"}, {"formula": "Ta3Rh", "space_group": "Pm-3n", "share_of_atoms": 0.1, "formation_energy_eV_per_atom": -0.364, "structure_is_by_analogy": true}], "energy_above_that_mixture_meV_per_atom": -2}, "notes_on_the_results": {"notes": ["Learned potentials relaxed some other structures of this formula and put them higher, and DFT didn't calculate them. The nearest is in space group Fm-3m, and is estimated to lie about 125 meV per atom higher.", "The relaxed crystal is itself among the listed phases, one from Alexandria.", "No lower state came from starting with parallel or opposed spins."]}, "run_times": {"relaxation_and_ground_state": ["The learned potential PET-MAD, first guess at the structure, which DFT may not use (4 atoms): 12 s on 4 vCPUs (AMD EPYC).", "r²SCAN single point, 9 runs: from 6 s (4 atoms, 144 k-points, spin-polarised) to 13 s (8 atoms, 288 k-points, spin-polarised, light settings) on 4 vCPUs (AMD EPYC), summing to 75 s.", "r²SCAN relaxation (4 atoms, 648 k-points, 5 steps): 8 s on 4 vCPUs (AMD EPYC).", "r²SCAN relaxation (4 atoms, 3,584 k-points, 6 steps): 10 s on 16 vCPUs (AMD EPYC).", "r²SCAN single point with band energies (4 atoms, 768 k-points, bands at 333 k-points): 10 s on 4 vCPUs (AMD EPYC).", "r²SCAN single point with density of states (4 atoms, 2,744 k-points): 17 s on 4 vCPUs (AMD EPYC).", "r²SCAN+SOC single point with density of states (4 atoms, 2,744 k-points): 14 s on 16 vCPUs (AMD EPYC).", "Together these used 15 vCPU-minutes."]}}